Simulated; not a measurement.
{"material": "monolayer HfSe₂ on Ir(111)", "family": "contacts to monolayer semiconductors", "design": {"channel": "HfSe2", "contact": "Ir", "face": null}, "system": "monolayer HfSe₂ on Ir(111)", "channel": "HfSe₂", "contact": "Ir", "contact_structure": "fcc", "contact_face": "(111)", "method": "One unstrained sheet on a slab of the contact, relaxed in r²SCAN+rVV10 by our DFT code, with 0.1 eV of Gaussian smearing, from a structure that the learned potential PET-MAD had chosen and relaxed. The free sheet's HSE06 band edges, with spin–orbit shifts from r²SCAN in VASP, are placed by the electrostatic potential at the sheet's innermost atoms. The values are the cells' weighted mean.", "check_against_measurements": {"summary": "Against published spectra of 18 monolayers on clean conductors (such as those of Bruix et al.), hole barriers were 0.20 eV off (root mean square, and 0.64 at worst), and the change from one channel to another 0.13 eV off, while three monolayer transistors' electron barriers (Xing et al. and Liu et al.) were 0.16 to 0.63 eV under the calculated ones. The change from one contact to another is much less sure: in those spectra it was 0.23 eV off, no better than predicting no change (0.20), and in devices, mostly of thicker flakes that were calculated as one sheet, it was 0.34 eV off against 0.42, a gain that rests on one laboratory's series, with only 5 of 14 large calculated changes measured at half their size or more. One more measured contact gave no result, as its relaxation didn't settle. A later comparison, with one spectrum each of MoSSe, WSSe, PtTe₂, phosphorene, arsenene and PbI₂ (such as that of Sakano et al.), was worse: their hole barriers were 0.38 eV off (0.73 for phosphorene), and a change of channel 0.41 eV, against 0.73 for predicting none. Beyond those, only the dichalcogenides of Mo and W, PtSe₂, InSe and GaSe were compared. The other properties, the metallic compounds and most of the other contacts weren't.", "properties": {"electron barrier": {"bar": "missed, with an error of 0.23 eV in a change of contact in spectra, against 0.20 for predicting no change, though it met the bar in devices and, over all the spectra, for a change of channel", "least_change_taken_as_resolved": "0.45 eV"}, "hole barrier": {"bar": "missed, with an error of 0.23 eV in a change of contact in spectra, against 0.20 for predicting no change, though it met the bar in devices and, over all the spectra, for a change of channel", "least_change_taken_as_resolved": "0.45 eV"}}, "failed": {"a barrier's change between two contacts, against spectra": "an error in a change of 0.23 eV, against a bar of 0.40 and 0.20 for predicting no change, though it beat that against devices"}}, "limits": "This is an ideal, clean and static contact to an undoped sheet, unlike a metal that is evaporated straight onto one. The free sheet's edges are moved rigidly, which leaves out the contact's screening of the gap and the mixing of their states. Barriers read from transistors can be far lower. Only pure Fe, Co and Ni have spin, and no charge density wave is looked for, though a contact's free top layer can relax into one. The sheet can shift one thin slab's work function by up to about 0.3 eV.", "caution": "Some of these results are doubtful; see the notes after them.", "definitions": "The electron barrier is the sheet's conduction edge less the Fermi level, and the hole barrier the Fermi level less its valence edge. The spacing is between the two facing planes of atoms. The work of separation parts the two without letting either relax.", "free_sheet": {"structure": "1T", "lattice_A": [3.754, 3.754], "ionisation_energy_eV": 5.908, "electron_affinity_eV": 4.772}, "values": {"electron_barrier_eV": 0.552, "hole_barrier_eV": 0.584, "work_function_of_slab_underside_eV": 5.593, "vacuum_level_change_on_adding_sheet_eV": -0.694, "rigid_work_of_separation_J_per_m2": 1.849, "spacing_between_outer_planes_A": 2.431}, "cells": [{"contact_thickness": "4 planes", "contact_strains": [0.0164, 0.0164], "area_A2": 85.45, "weight": 0.5, "values": {"electron_barrier_eV": 0.562, "hole_barrier_eV": 0.574, "work_function_of_slab_underside_eV": 5.568, "vacuum_level_change_on_adding_sheet_eV": -0.649, "rigid_work_of_separation_J_per_m2": 1.804, "spacing_between_outer_planes_A": 2.439}, "largest_force_eV_per_A": 0.054, "structure_from_learned_potential": {"cell_A": [[-1.877, 9.754, 0.0], [-7.509, -6.503, 0.0], [0.0, 0.0, 26.199]], "symbols": ["Hf", "Se", "Se", "Hf", "Se", "Se", "Hf", "Se", "Se", "Hf", "Se", "Se", "Hf", "Se", "Se", "Hf", "Se", "Se", "Hf", "Se", "Se", "Ir", "Ir", "Ir", "Ir", "Ir", "Ir", "Ir", "Ir", "Ir", "Ir", "Ir", "Ir", "Ir", "Ir", "Ir", "Ir", "Ir", "Ir", "Ir", "Ir", "Ir", "Ir", "Ir", "Ir", "Ir", "Ir", "Ir", "Ir", "Ir", "Ir", "Ir", "Ir", "Ir", "Ir", "Ir", "Ir", "Ir", "Ir", "Ir", "Ir", "Ir", "Ir", "Ir", "Ir", "Ir", "Ir", "Ir", "Ir", "Ir", "Ir", "Ir", "Ir"], "positions_A": [[-8.236, 2.896, 17.712], [-8.172, 5.168, 19.038], [-6.403, 3.843, 15.956], [-10.122, 6.148, 17.522], [-10.109, 8.277, 19.195], [-8.343, 7.372, 15.955], [-6.354, 6.168, 17.322], [-6.308, 8.246, 19.037], [-4.318, 7.29, 15.955], [-8.242, 9.436, 17.708], [-8.175, 11.614, 19.199], [-6.443, 10.471, 15.985], [-2.578, 6.169, 17.705], [-2.646, 8.363, 19.197], [-0.721, 7.253, 16.105], [-4.483, 9.442, 17.524], [-4.474, 11.588, 19.076], [-2.522, 10.437, 15.986], [-6.33, 12.666, 17.524], [-6.452, 14.846, 19.036], [-4.459, 13.846, 15.982], [-0.019, 0.019, 13.537], [-1.147, 2.502, 13.462], [-2.747, 0.246, 13.463], [-4.334, -2.009, 13.455], [-5.908, -4.248, 13.456], [-2.315, 4.98, 13.536], [-3.901, 2.76, 13.462], [-5.463, 0.51, 13.535], [-7.049, -1.769, 13.54], [-3.496, 7.492, 13.542], [-5.06, 5.261, 13.454], [-6.638, 3.034, 13.54], [-8.23, 0.752, 13.587], [-8.086, 2.334, 11.323], [-7.364, -4.919, 11.323], [-1.444, -0.667, 11.323], [-4.91, 6.836, 11.323], [-6.498, 4.585, 11.323], [-1.011, 4.085, 11.323], [-2.599, 1.834, 11.323], [-4.188, -0.417, 11.323], [-5.776, -2.668, 11.323], [-2.166, 6.586, 11.323], [-3.754, 4.335, 11.323], [-5.343, 2.084, 11.323], [-6.931, -0.167, 11.323], [-6.787, 1.417, 9.156], [-7.942, 3.918, 9.156], [-2.022, 8.17, 9.156], [-3.61, 5.919, 9.156], [-5.198, 3.668, 9.156], [-7.22, -3.335, 9.156], [-1.3, 0.917, 9.156], [-2.888, -1.334, 9.156], [-4.476, -3.585, 9.156], [-8.375, -0.834, 9.156], [-2.455, 3.418, 9.156], [-4.043, 1.167, 9.156], [-5.632, -1.084, 9.156], [-5.487, 0.5, 7.0], [-6.642, 3.001, 7.0], [-8.231, 0.75, 7.0], [-2.31, 5.002, 7.0], [-3.899, 2.751, 7.0], [-5.92, -4.252, 7.0], [-7.509, -6.503, 7.0], [-3.466, 7.503, 7.0], [-5.054, 5.252, 7.0], [-7.076, -1.751, 7.0], [-1.155, 2.501, 7.0], [-2.744, 0.25, 7.0], [-4.332, -2.001, 7.0]]}, "structure_after_dft": {"cell_A": [[-1.877, 9.754, 0.0], [-7.509, -6.503, 0.0], [0.0, 0.0, 26.199]], "symbols": ["Hf", "Se", "Se", "Hf", "Se", "Se", "Hf", "Se", "Se", "Hf", "Se", "Se", "Hf", "Se", "Se", "Hf", "Se", "Se", "Hf", "Se", "Se", "Ir", "Ir", "Ir", "Ir", "Ir", "Ir", "Ir", "Ir", "Ir", "Ir", "Ir", "Ir", "Ir", "Ir", "Ir", "Ir", "Ir", "Ir", "Ir", "Ir", "Ir", "Ir", "Ir", "Ir", "Ir", "Ir", "Ir", "Ir", "Ir", "Ir", "Ir", "Ir", "Ir", "Ir", "Ir", "Ir", "Ir", "Ir", "Ir", "Ir", "Ir", "Ir", "Ir", "Ir", "Ir", "Ir", "Ir", "Ir", "Ir", "Ir", "Ir", "Ir"], "positions_A": [[-8.282, 2.918, 17.76], [-8.068, 5.235, 18.812], [-6.448, 3.547, 15.907], [-10.088, 6.11, 17.549], [-10.062, 8.268, 19.197], [-8.577, 7.564, 15.907], [-6.356, 6.169, 15.881], [-6.306, 8.128, 18.82], [-4.037, 7.397, 15.91], [-8.205, 9.467, 17.761], [-8.194, 11.663, 19.197], [-6.421, 10.463, 15.969], [-2.573, 6.126, 17.762], [-2.68, 8.334, 19.198], [-0.722, 7.254, 16.137], [-4.539, 9.435, 17.551], [-4.475, 11.59, 19.055], [-2.529, 10.467, 15.968], [-6.31, 12.72, 17.551], [-6.56, 14.905, 18.819], [-4.479, 13.838, 15.969], [-0.011, 0.03, 13.536], [-1.149, 2.495, 13.483], [-2.752, 0.248, 13.483], [-4.342, -2.03, 13.536], [-5.89, -4.246, 13.536], [-2.331, 4.977, 13.537], [-3.896, 2.76, 13.483], [-5.455, 0.495, 13.537], [-7.086, -1.762, 13.538], [-3.47, 7.519, 13.536], [-5.074, 5.276, 13.536], [-6.627, 2.999, 13.54], [-8.23, 0.75, 13.583], [-8.086, 2.334, 11.358], [-7.364, -4.919, 11.358], [-1.444, -0.667, 11.358], [-4.91, 6.836, 11.358], [-6.498, 4.585, 11.358], [-1.011, 4.085, 11.358], [-2.599, 1.834, 11.358], [-4.188, -0.417, 11.358], [-5.776, -2.668, 11.358], [-2.166, 6.586, 11.358], [-3.754, 4.335, 11.358], [-5.343, 2.084, 11.358], [-6.931, -0.167, 11.358], [-6.787, 1.417, 9.188], [-7.942, 3.918, 9.188], [-2.022, 8.17, 9.188], [-3.61, 5.919, 9.188], [-5.198, 3.668, 9.188], [-7.22, -3.335, 9.188], [-1.3, 0.917, 9.188], [-2.888, -1.334, 9.188], [-4.476, -3.585, 9.188], [-8.375, -0.834, 9.188], [-2.455, 3.418, 9.188], [-4.043, 1.167, 9.188], [-5.632, -1.084, 9.188], [-5.487, 0.5, 7.04], [-6.642, 3.001, 7.04], [-8.231, 0.75, 7.04], [-2.31, 5.002, 7.04], [-3.899, 2.751, 7.04], [-5.92, -4.252, 7.04], [-7.509, -6.503, 7.04], [-3.466, 7.503, 7.04], [-5.054, 5.252, 7.04], [-7.076, -1.751, 7.04], [-1.155, 2.501, 7.04], [-2.744, 0.25, 7.04], [-4.332, -2.001, 7.04]]}}, {"contact_thickness": "5 planes", "contact_strains": [0.0164, 0.0164], "area_A2": 85.45, "weight": 0.5, "values": {"electron_barrier_eV": 0.541, "hole_barrier_eV": 0.595, "work_function_of_slab_underside_eV": 5.618, "vacuum_level_change_on_adding_sheet_eV": -0.739, "rigid_work_of_separation_J_per_m2": 1.894, "spacing_between_outer_planes_A": 2.423}, "largest_force_eV_per_A": 0.012, "structure_from_learned_potential": {"cell_A": [[-1.877, 9.754, 0.0], [-7.509, -6.503, 0.0], [0.0, 0.0, 28.406]], "symbols": ["Hf", "Se", "Se", "Hf", "Se", "Se", "Hf", "Se", "Se", "Hf", "Se", "Se", "Hf", "Se", "Se", "Hf", "Se", "Se", "Hf", "Se", "Se", "Ir", "Ir", "Ir", "Ir", "Ir", "Ir", "Ir", "Ir", "Ir", "Ir", "Ir", "Ir", "Ir", "Ir", "Ir", "Ir", "Ir", "Ir", "Ir", "Ir", "Ir", "Ir", "Ir", "Ir", "Ir", "Ir", "Ir", "Ir", "Ir", "Ir", "Ir", "Ir", "Ir", "Ir", "Ir", "Ir", "Ir", "Ir", "Ir", "Ir", "Ir", "Ir", "Ir", "Ir", "Ir", "Ir", "Ir", "Ir", "Ir", "Ir", "Ir", "Ir", "Ir", "Ir", "Ir", "Ir", "Ir", "Ir", "Ir", "Ir", "Ir", "Ir", "Ir", "Ir", "Ir"], "positions_A": [[-8.237, 2.896, 19.921], [-8.17, 5.17, 21.243], [-6.404, 3.839, 18.162], [-10.123, 6.147, 19.729], [-10.108, 8.276, 21.403], [-8.345, 7.375, 18.162], [-6.354, 6.167, 19.522], [-6.306, 8.243, 21.242], [-4.313, 7.29, 18.163], [-8.24, 9.436, 19.918], [-8.174, 11.615, 21.406], [-6.444, 10.47, 18.19], [-2.578, 6.17, 19.917], [-2.647, 8.365, 21.406], [-0.721, 7.252, 18.315], [-4.483, 9.444, 19.731], [-4.474, 11.589, 21.282], [-2.521, 10.437, 18.191], [-6.328, 12.666, 19.728], [-6.455, 14.845, 21.24], [-4.458, 13.849, 18.189], [-0.018, 0.018, 15.747], [-1.146, 2.502, 15.675], [-2.747, 0.244, 15.676], [-4.334, -2.01, 15.667], [-5.907, -4.248, 15.668], [-2.314, 4.98, 15.747], [-3.902, 2.76, 15.675], [-5.463, 0.509, 15.746], [-7.049, -1.768, 15.75], [-3.494, 7.492, 15.752], [-5.06, 5.262, 15.667], [-6.638, 3.034, 15.75], [-8.23, 0.751, 15.801], [-8.086, 2.334, 13.552], [-7.364, -4.919, 13.552], [-1.444, -0.667, 13.552], [-4.91, 6.836, 13.552], [-6.498, 4.585, 13.552], [-1.011, 4.085, 13.552], [-2.599, 1.834, 13.552], [-4.188, -0.417, 13.552], [-5.776, -2.668, 13.552], [-2.166, 6.586, 13.552], [-3.754, 4.335, 13.552], [-5.343, 2.084, 13.552], [-6.931, -0.167, 13.552], [-6.787, 1.417, 11.35], [-7.942, 3.918, 11.35], [-2.022, 8.17, 11.35], [-3.61, 5.919, 11.35], [-5.198, 3.668, 11.35], [-7.22, -3.335, 11.35], [-1.3, 0.917, 11.35], [-2.888, -1.334, 11.35], [-4.476, -3.585, 11.35], [-8.375, -0.834, 11.35], [-2.455, 3.418, 11.35], [-4.043, 1.167, 11.35], [-5.632, -1.084, 11.35], [-5.487, 0.5, 9.141], [-6.642, 3.001, 9.141], [-8.231, 0.75, 9.141], [-2.31, 5.002, 9.141], [-3.899, 2.751, 9.141], [-5.92, -4.252, 9.141], [-7.509, -6.503, 9.141], [-3.466, 7.503, 9.141], [-5.054, 5.252, 9.141], [-7.076, -1.751, 9.141], [-1.155, 2.501, 9.141], [-2.744, 0.25, 9.141], [-4.332, -2.001, 9.141], [-4.188, -0.417, 7.0], [-5.343, 2.084, 7.0], [-6.931, -0.167, 7.0], [-1.011, 4.085, 7.0], [-2.599, 1.834, 7.0], [-6.498, 4.585, 7.0], [-8.086, 2.334, 7.0], [-2.166, 6.586, 7.0], [-3.754, 4.335, 7.0], [-5.776, -2.668, 7.0], [-7.364, -4.919, 7.0], [-1.444, -0.667, 7.0], [-4.91, 6.836, 7.0]]}, "structure_after_dft": {"cell_A": [[-1.877, 9.754, 0.0], [-7.509, -6.503, 0.0], [0.0, 0.0, 28.406]], "symbols": ["Hf", "Se", "Se", "Hf", "Se", "Se", "Hf", "Se", "Se", "Hf", "Se", "Se", "Hf", "Se", "Se", "Hf", "Se", "Se", "Hf", "Se", "Se", "Ir", "Ir", "Ir", "Ir", "Ir", "Ir", "Ir", "Ir", "Ir", "Ir", "Ir", "Ir", "Ir", "Ir", "Ir", "Ir", "Ir", "Ir", "Ir", "Ir", "Ir", "Ir", "Ir", "Ir", "Ir", "Ir", "Ir", "Ir", "Ir", "Ir", "Ir", "Ir", "Ir", "Ir", "Ir", "Ir", "Ir", "Ir", "Ir", "Ir", "Ir", "Ir", "Ir", "Ir", "Ir", "Ir", "Ir", "Ir", "Ir", "Ir", "Ir", "Ir", "Ir", "Ir", "Ir", "Ir", "Ir", "Ir", "Ir", "Ir", "Ir", "Ir", "Ir", "Ir", "Ir"], "positions_A": [[-8.276, 2.92, 19.956], [-8.064, 5.242, 20.996], [-6.452, 3.551, 18.104], [-10.089, 6.11, 19.73], [-10.063, 8.266, 21.387], [-8.571, 7.567, 18.103], [-6.352, 6.172, 18.131], [-6.301, 8.119, 20.994], [-4.034, 7.394, 18.104], [-8.206, 9.464, 19.955], [-8.186, 11.663, 21.387], [-6.425, 10.463, 18.155], [-2.573, 6.131, 19.957], [-2.682, 8.34, 21.388], [-0.72, 7.255, 18.336], [-4.536, 9.44, 19.729], [-4.475, 11.591, 21.238], [-2.522, 10.465, 18.156], [-6.306, 12.72, 19.73], [-6.568, 14.908, 20.996], [-4.476, 13.846, 18.157], [-0.015, 0.029, 15.749], [-1.147, 2.5, 15.691], [-2.748, 0.244, 15.691], [-4.343, -2.035, 15.74], [-5.884, -4.244, 15.74], [-2.327, 4.975, 15.75], [-3.902, 2.758, 15.691], [-5.455, 0.499, 15.749], [-7.083, -1.759, 15.742], [-3.469, 7.515, 15.741], [-5.078, 5.28, 15.74], [-6.631, 2.999, 15.742], [-8.231, 0.751, 15.8], [-8.086, 2.334, 13.574], [-7.364, -4.919, 13.574], [-1.444, -0.667, 13.574], [-4.91, 6.836, 13.574], [-6.498, 4.585, 13.574], [-1.011, 4.085, 13.574], [-2.599, 1.834, 13.574], [-4.188, -0.417, 13.574], [-5.776, -2.668, 13.574], [-2.166, 6.586, 13.574], [-3.754, 4.335, 13.574], [-5.343, 2.084, 13.574], [-6.931, -0.167, 13.574], [-6.787, 1.417, 11.38], [-7.942, 3.918, 11.38], [-2.022, 8.17, 11.38], [-3.61, 5.919, 11.38], [-5.198, 3.668, 11.38], [-7.22, -3.335, 11.38], [-1.3, 0.917, 11.38], [-2.888, -1.334, 11.38], [-4.476, -3.585, 11.38], [-8.375, -0.834, 11.38], [-2.455, 3.418, 11.38], [-4.043, 1.167, 11.38], [-5.632, -1.084, 11.38], [-5.487, 0.5, 9.189], [-6.642, 3.001, 9.189], [-8.231, 0.75, 9.189], [-2.31, 5.002, 9.189], [-3.899, 2.751, 9.189], [-5.92, -4.252, 9.189], [-7.509, -6.503, 9.189], [-3.466, 7.503, 9.189], [-5.054, 5.252, 9.189], [-7.076, -1.751, 9.189], [-1.155, 2.501, 9.189], [-2.744, 0.25, 9.189], [-4.332, -2.001, 9.189], [-4.188, -0.417, 7.048], [-5.343, 2.084, 7.048], [-6.931, -0.167, 7.048], [-1.011, 4.085, 7.048], [-2.599, 1.834, 7.048], [-6.498, 4.585, 7.048], [-8.086, 2.334, 7.048], [-2.166, 6.586, 7.048], [-3.754, 4.335, 7.048], [-5.776, -2.668, 7.048], [-7.364, -4.919, 7.048], [-1.444, -0.667, 7.048], [-4.91, 6.836, 7.048]]}}], "notes_on_the_results": {"notes": ["a bond in the sheet has changed by over 10%, so the barriers only say where the free sheet's edges would lie"]}, "run_times": ["starting structure from the learned potential PET-MAD, 2 runs (73 to 86 atoms): 46 to 61 s each on 16 vCPUs (AMD EPYC).", "r²SCAN+rVV10 relaxation in our DFT code, 2 runs (73 to 86 atoms): 3,106 to 4,032 s each on 16 vCPUs (AMD EPYC).", "r²SCAN+rVV10 single point in our DFT code, 2 runs (73 to 86 atoms): 92 to 253 s each on 60 vCPUs (AMD EPYC, Intel Xeon).", "r²SCAN+rVV10 single points on the whole and its two parts in our DFT code, 2 runs (73 to 86 atoms): 116 to 221 s each on 16 vCPUs (AMD EPYC)."]}